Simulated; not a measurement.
{"formula": "ScNiZnAl", "space_group": "F-43m", "property": "plasma frequency and Fermi velocity", "method": {"name": "r²SCAN", "program": "The DFT code and BoltzTraP2 26.3.1", "known_error": "In our tests on 28 metals, its plasma frequencies missed the measured ones by 13% in the median and were mostly too high, most of all in the magnets Fe and FeSn, at 1.7 and 2.6 times the measured."}, "notes": ["BoltzTraP2 interpolated the bands from 120 irreducible k-points. The sums over the Fermi surface are at 300 K, without spin–orbit coupling. The plasma frequency is Drude's, unscreened. All electrons are taken to have one mean free path λ, which isn't calculated. Correlations that make electrons heavier are left out."], "structure": {"cell": {"a": 6.162}, "sites": [["Sc", "4a", 0, 0, 0], ["Ni", "4c", 0.25, 0.25, 0.25], ["Zn", "4d", 0.75, 0.75, 0.75], ["Al", "4b", 0.5, 0.5, 0.5]], "relaxed_in": "r²SCAN", "starting_structure": "a calculated one from the Alexandria database"}, "values": {"plasma_frequency_eV": 4.22, "rms_fermi_velocity_1e5_m_per_s": 4.85, "resistivity_times_mean_free_path_1e-16_ohm_m2": 13.8}, "ground_state": {"method": "r²SCAN", "program": "dft", "energy_above_hull_meV_per_atom": 63, "magnetic_order": "none"}, "notes_on_the_results": {"notes": ["On their own k-mesh, these sums have 0.43 states per eV and atom at the Fermi level."]}, "run_times": {"this_property": ["r²SCAN single point with band energies, 3 runs (4 atoms, 9×9×9 k-mesh): from 7 s (bands at 56 k-points) to 15 s (bands at 320 k-points) on 4 vCPUs, summing to 31 s.", "BoltzTraP2, band interpolation and Boltzmann transport, 2 runs (4 atoms, 3 bands): 7 s (56 irreducible k-points) and 7 s (120 irreducible k-points) on 4 vCPUs (AMD EPYC).", "Together these used 3.0 vCPU-minutes."]}}